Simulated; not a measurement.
{"formula": "Ag3SbSe2S2", "space_group": "C2", "property": "point defect", "of": {"defect": "F on Se's site"}, "method": {"name": "r²SCAN+rVV10 supercell at one k-point, searched from several starting structures in PBEsol, corrected for its size, and set against HSE06's band edges", "program": "VASP 6.6.1, with our DFT code for the band edges and the permittivity, and pydefect 0.10.1 for the correction"}, "notes": ["Charges from +1 to −1 were calculated, in a supercell of 48 atoms whose images lie 10.7 Å apart. There, at one mean-value k-point, away from Γ, VASP relaxed eleven defect structures with PBEsol, and then, with r²SCAN+rVV10, the best at each charge that the defect held. A relaxation stops, often at its first step in the second functional, once it is predicted to gain under 4 meV more in the first or 8 meV in the second, and that gain is counted. One that runs out of steps may have up to 50 meV left. The size correction (after Kumagai and Oba) uses a static permittivity of 10.7 to 14.6 by axis.", "F₂ is taken as no richer than at 1000 K and 1 bar, and all else is at 0 K.", "Only the nearest neighbours are listed, so longer bonds may be left out.", "The remaining notes are on the crystal's structure and ground state.", "r²SCAN+rVV10 puts Cu's and Ag's filled d levels too high, so such a compound's gap is typically 0.6 to 1.1 eV too narrow, and can close."], "caution": "Some of these results are doubtful; see the notes after them.", "values": {"host_band_gap_eV": 1.08, "stable_charges": [1, -1], "transition_levels": [{"charges": "+1/-1", "above_valence_band_eV": 0.74, "below_conduction_band_eV": 0.34}], "formation_energy_with_fermi_level_at_valence_band_top_eV": {"+1": 0.57, "-1": 2.05}, "formation_energy_with_fermi_level_in_mid_gap_eV": 1.11, "growth_for_these_energies": {"favours_the_defect": "most", "chemical_potentials_from_elements_at_0_K_eV": {"F": -3.13, "Se": -0.05}, "in_equilibrium_with": ["the phases into which the crystal would decompose, in its place", "solid AgSe₂ (structure by analogy)", "solid Ag₃SbS₃ from the Materials Project", "solid Ag₂Se from the Materials Project", "solid SbF₃ from the Materials Project", "solid AgSbS₂ from the Materials Project"]}}, "structure": {"cell": {"a": 12.639, "b": 5.698, "c": 6.149, "beta": 118.61}, "sites": [["Ag", "2a", 0, 0, 0], ["Ag", "4c", 0.2191, 0.3434, 0.2694], ["Sb", "2b", 0, 0.4438, 0.5], ["Se", "4c", 0.1435, 0.169, 0.8354], ["S", "4c", 0.1099, 0.6717, 0.3511]], "relaxed_in": "r²SCAN+rVV10", "starting_structure": "a calculated one from the Open Quantum Materials Database"}, "ground_state": {"method": "r²SCAN+rVV10", "program": "our DFT code", "energy_above_hull_meV_per_atom": 42, "magnetic_order": "none"}, "notes_on_the_results": {"notes": ["Aligned by the mean electrostatic potential, HSE06's valence-band top lies 0.38 eV below r²SCAN+rVV10's, and its conduction-band bottom 0.17 eV above r²SCAN+rVV10's, whose gap is 0.53 eV with the supercell's settings. These values leave out spin–orbit coupling, which hardly changes the ground state's gap. Unless it is said below, a deep level stays put while those edges move, so its depth changes by that edge's shift.", "The level (+1/−1) takes more than one electron at once (negative U), and there the charge 0 lies 0.33 eV higher by a hydrogen-like estimate.", "At a charge of +1, it has 1 Sb at 1.93 Å, where Se had 1 Sb at 2.53 Å and 3 Ag at 2.57 to 2.82 Å (of which 3 Ag are now 3.35 to 3.95 Å away), and lies 0.9 Å off the site, and 2 Ag atoms have moved 0.9 Å away from the defect's site. At a charge of −1, it has 2 Ag at 2.29 to 2.36 Å and 1 Sb at 2.41 Å, where Se had 1 Sb at 2.53 Å and 3 Ag at 2.57 to 2.82 Å (of which 1 Ag is now 3.66 Å away), and lies 1.2 Å off the site.", "These energies put the crystal 42 meV per atom above its competing phases of other formulas, so it is taken as level with them, which narrows the chemical potentials' range or fixes them.", "The remaining notes are on the crystal's structure and ground state.", "The crystal's relaxation moved far from the starting structure."], "on_the_method": {"known_error": "Twenty donors' levels were 0.15 eV from measured ones on average, but the seven deeper than 0.1 eV were 0.4 off and the worst 1.4; formation energies were 0.5 eV off for Schottky and Frenkel pairs, nearly all in halides, and a like calculation of neutral oxygen vacancies was 0.8 eV off."}}, "run_times": {"this_property": ["Our DFT code, r²SCAN single point, 2 runs (8 atoms): 22 s (200 k-points) and 46 s (48 k-points) on 4 vCPUs.", "Our DFT code, r²SCAN single point with band energies (8 atoms, 120 k-points, bands at 172 k-points): 19 s on 16 vCPUs (AMD EPYC).", "Our DFT code, r²SCAN single point with band energies (8 atoms, 120 k-points, bands at 5 k-points): 25 s on 4 vCPUs (AMD EPYC).", "Our DFT code, HSE06 single point with band energies (8 atoms, 75 k-points, bands at 2 k-points): 96 s on 16 vCPUs (AMD EPYC).", "Our DFT code, r²SCAN single point with band energies (8 atoms, 5×5×5 k-mesh, bands at 4 k-points): 16 s on 4 vCPUs (AMD EPYC).", "Our DFT code, r²SCAN DFPT Γ-point phonons, permittivity and Born charges with their ground state (8 atoms, 200 k-points, further k-points of its own for the field's response): 2.3 min on 16 vCPUs (AMD EPYC).", "pydefect, finite-size charge corrections, 10 runs: 2 to 4 s each on 4 vCPUs (AMD EPYC), summing to 24 s.", "Its runs, timed or not, include those on the perfect crystal, and any on an element, but not those behind its hull of competing phases."]}}